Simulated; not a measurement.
{"formula": "AgCrTe2", "space_group": "R3m", "property": "shifts of the vibrations at Γ with pressure", "method": {"name": "harmonic modes at Γ, from force constants by displacements in r²SCAN+rVV10, in cells with 1% less and more volume, with the shape and atoms relaxed, in the same magnetic order", "program": "The DFT code, with our own scripts for the modes and their slopes", "known_error": "We haven't tested a magnet's slopes against measurement, but in 14 insulators without moments, half of 62 measured slopes, all under 10 cm⁻¹ per GPa, were met within 0.4."}, "notes": ["A Grüneisen parameter is −d ln ν/d ln V, and a slope is that times the frequency over the bulk modulus, both at zero pressure and 0 K.", "In our tests, two codes' Grüneisen parameters differed by up to 0.15 for lines above 170 cm⁻¹, and mostly by up to 0.4 for those from 90 to 150, and none under 90 was compared. For a line near 90 cm⁻¹ that pressure softens fast, they were −5.9 and −4.4.", "Polar modes are taken at their transverse frequencies.", "The values leave out spin–orbit coupling.", "The remaining notes are on the crystal's structure and ground state.", "r²SCAN+rVV10 can choose the wrong magnetic order, or give one to a crystal that really has none."], "caution": "The crystal's structure or ground state is in some doubt; see the notes after the results.", "structure": {"cell": {"a": 4.055, "c": 21.771}, "sites": [["Ag", "3a", 0, 0, 0], ["Cr", "3a", 0, 0, 0.1455], ["Te", "3a", 0, 0, 0.4091], ["Te", "3a", 0, 0, 0.877]], "relaxed_in": "r²SCAN+rVV10", "starting_structure": "a calculated one from the Materials Project"}, "values": {"highest_mode_slope_cm-1_per_GPa": 5.4, "highest_mode_gruneisen_parameter": 1.32, "least_gruneisen_parameter_of_modes_from_50_cm-1": 1.32, "modes": [{"frequency_cm-1": 55, "symmetry": "E", "allowed_in": "Raman and infrared", "gruneisen_parameter": 1.6, "slope_cm-1_per_GPa": 1.6, "kinetic_energy_and_motion": "Ag 66%, Te 27%"}, {"frequency_cm-1": 116, "symmetry": "E", "allowed_in": "Raman and infrared", "gruneisen_parameter": 1.6, "slope_cm-1_per_GPa": 3.2, "kinetic_energy_and_motion": "Te 92%; stretches Ag–Te"}, {"frequency_cm-1": 128, "symmetry": "A1", "allowed_in": "Raman and infrared", "gruneisen_parameter": 1.9, "slope_cm-1_per_GPa": 4.2, "kinetic_energy_and_motion": "Te 67%, Ag 33%; stretches Ag–Te"}, {"frequency_cm-1": 163, "symmetry": "A1", "allowed_in": "Raman and infrared", "gruneisen_parameter": 1.9, "slope_cm-1_per_GPa": 5.4, "kinetic_energy_and_motion": "Te 50%, Ag 41%; stretches Ag–Te"}, {"frequency_cm-1": 218, "symmetry": "E", "allowed_in": "Raman and infrared", "gruneisen_parameter": 1.54, "slope_cm-1_per_GPa": 5.8, "kinetic_energy_and_motion": "Cr 81%, Te 19%; stretches Cr–Te"}, {"frequency_cm-1": 238, "symmetry": "A1", "allowed_in": "Raman and infrared", "gruneisen_parameter": 1.32, "slope_cm-1_per_GPa": 5.4, "kinetic_energy_and_motion": "Cr 78%, Te 22%; stretches Cr–Te"}], "bulk_modulus_GPa": 58, "percent_change_of_axes_for_1_percent_of_volume": {"a": 0.42, "c": 0.16}}, "ground_state": {"method": "r²SCAN+rVV10", "program": "dft", "energy_above_hull_meV_per_atom": 39, "magnetic_order": "antiferromagnetic"}, "notes_on_the_results": {"notes": ["A separate calculation of its harmonic spectrum, by frozen waves, found no imaginary mode at its own wavevectors.", "The remaining notes are on the crystal's structure and ground state.", "Calculated moments can open a gap as narrow as this crystal's in one that is really a metal, as r²SCAN's do in TaSe₂, though a real gap may also be wider."]}, "run_times": {"this_property": ["r²SCAN+rVV10 relaxation in a fixed cell, 5 runs (8 atoms, 200 k-points, spin-polarised): from 8 s (1 step) to 22 s (4 steps) on 16 vCPUs (AMD EPYC), summing to 80 s.", "r²SCAN+rVV10 finite-difference Γ-point phonons with their ground state, 4 runs (8 atoms, spin-polarised): from 68 s (128 k-points) to 3.0 min (432 k-points) on 16 vCPUs (AMD EPYC), summing to 9.6 min.", "Together these used 2.9 vCPU-hours."]}}